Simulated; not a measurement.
{"material": "amorphous Si₆₃Al₃₇ oxynitride with 54% N", "family": "silicate glasses and oxynitrides", "design": {"base": "Si", "second": "Al", "second_percent": 37, "third": null, "third_percent": 0, "fourth": null, "fourth_percent": 0, "nitrogen": 54}, "nominal_atomic_percent": {"Al": 15.23, "N": 31.77, "O": 27.06, "Si": 25.94}, "method": "One cell of this glass, which learned potentials quenched from the melt and DFT then relaxed. One cell's values scatter about the glass's. Springs kept the hot anions from pairing. So fast a quench leaves more disorder than a real glass has, and the composition may really crystallise or unmix. VASP then calculated the cells in r²SCAN+rVV10 at one k-point, without spin. A cell counts as relaxed if no force is over 0.15 eV/Å. A learned potential proposes how the ions follow a strain or a field, and directions in which it slides are pinned. That can leave one cell's modulus a fifth too high. The moduli are Voigt's averages, an upper bound. Neighbours are counted within 1.32 times the cation's usual distance to its three nearest anions, and their means are over the cations. The mean bond length averages each kind of bond's median. The formation energy is from the elements' crystals and molecules, whose runs had their own cutoff and k-meshes, with no correction. The electrons' responses are plain r²SCAN's. The spectrum is of independent electrons on a finer mesh, with the empty bands raised by HSE06's shift. Tauc's line is fitted where α is 30,000 to 200,000 per cm, and no gap is given where it ends well below the cells' lowest transitions. The index is at 633 nm, from ε∞ in a finite field, with that spectrum's dispersion.", "check_against_measurements": {"summary": "Against measurements on dense films and bulk glasses of oxides and oxynitrides, this method's mean error, and its root-mean-square error in a change, were: density 1% low and 5% (45 cases); Young's modulus 18% low and 21% (29 cases); index 1% high and 3% (34 cases); dielectric constant κ 3% low and 37% (76 cases); Tauc gap 13% low and 23% (31 cases, and 1 with no value). Over amorphous materials of all sorts, they were 1% high and 2% for 50 bond lengths, and 1% high and 13% for 53 coordination numbers. No formation energy or thermal conductivity was compared.", "properties": {"density": {"bar": "met", "least_change_taken_as_resolved": "12%"}, "Young's modulus": {"bar": "missed, with an error in a change of 21% (23% among films), against a bar of 11% and 64% for predicting no change", "least_change_taken_as_resolved": "26%"}, "refractive index": {"bar": "missed, with an error in a change of 4.1% among films, against a bar of 3.5% and 19% for predicting no change", "least_change_taken_as_resolved": "7%"}, "dielectric constant κ": {"bar": "missed, with an error in a change of 37% (45% among films), against a bar of 15% and 90% for predicting no change", "least_change_taken_as_resolved": "45%"}, "Tauc gap": {"bar": "missed, with an error in a change of 23%, against a bar of 9% and 39% for predicting no change", "least_change_taken_as_resolved": "26%"}, "mean bond length": {"bar": "missed, with an error in a change of 2.7% among films, against a bar of 2% and 22% for predicting no change", "least_change_taken_as_resolved": "4%"}, "mean coordination number": {"bar": "missed, with an error in a change of 13% (15% among films), against a bar of 10% and 69% for predicting no change", "least_change_taken_as_resolved": "17%"}}}, "atoms_in_the_cell": {"Al": 16, "N": 32, "O": 28, "Si": 26}, "density_g_per_cm3": 2.896, "youngs_modulus_gpa": 170.533, "mean_coordination": 4.048, "mean_bond_length_angstrom": 1.752, "formation_energy_ev_per_atom": -1.968, "bulk_modulus_gpa": 116.116, "shear_modulus_gpa": 67.929, "failures": [], "structure_from_the_learned_potential": {"cubic_cell_side_angstrom": 10.59, "positions_angstrom": {"Al": [[2.593, 5.199, 1.653], [8.987, 10.226, 2.69], [8.117, 10.411, 8.707], [9.094, 2.231, 3.744], [7.866, 6.356, 7.57], [2.051, 3.289, 7.191], [7.153, 5.526, 0.226], [10.52, 5.449, 7.641], [0.8, 6.499, 3.244], [4.17, 2.49, 5.213], [6.121, 0.222, 3.739], [5.288, 2.317, 7.662], [1.584, 9.72, 7.874], [4.447, 3.467, 2.892], [4.518, 10.192, 6.139], [1.329, 3.484, 4.073]], "N": [[5.833, 7.995, 0.72], [6.552, 6.336, 9.256], [9.262, 1.966, 5.75], [2.029, 1.085, 1.471], [8.233, 10.443, 6.663], [5.343, 10.464, 2.068], [3.713, 2.737, 6.934], [0.768, 7.792, 4.592], [8.022, 1.682, 8.544], [6.188, 9.337, 5.03], [2.93, 2.524, 3.79], [9.608, 6.268, 3.571], [2.525, 6.853, 10.002], [3.946, 5.707, 8.388], [0.379, 2.014, 3.178], [3.069, 9.089, 1.027], [6.444, 5.278, 6.91], [4.741, 7.891, 3.019], [9.99, 0.123, 1.187], [0.889, 3.905, 5.771], [9.994, 10.255, 4.198], [5.827, 3.509, 8.982], [4.178, 0.543, 10.178], [4.596, 8.528, 8.821], [8.866, 3.747, 2.61], [0.594, 10.076, 6.378], [0.237, 8.102, 0.386], [8.026, 3.967, 10.557], [5.258, 3.754, 4.494], [6.982, 6.08, 2.258], [4.286, 5.152, 2.206], [1.464, 10.224, 9.727]], "O": [[0.729, 2.19, 7.65], [7.683, 4.886, 4.7], [5.484, 0.39, 7.697], [9.593, 9.671, 9.145], [5.532, 6.389, 4.623], [1.494, 4.785, 8.306], [6.719, 1.481, 0.107], [8.556, 8.242, 5.031], [9.644, 6.394, 8.928], [1.494, 4.855, 3.03], [6.544, 2.311, 6.361], [6.977, 9.347, 9.433], [9.417, 4.086, 7.506], [7.812, 0.943, 3.38], [2.524, 4.308, 0.147], [4.811, 0.84, 4.882], [10.205, 5.382, 0.737], [2.113, 10.333, 3.986], [4.9, 2.448, 1.609], [10.455, 2.762, 0.548], [1.936, 6.865, 1.927], [8.319, 7.07, 0.424], [7.945, 8.882, 2.392], [9.572, 6.461, 6.476], [3.229, 10.398, 7.545], [7.265, 7.965, 7.215], [2.093, 8.004, 7.728], [3.898, 8.566, 5.668]], "Si": [[10.537, 9.757, 10.427], [5.569, 5.122, 8.356], [7.202, 2.718, 9.689], [5.279, 6.258, 2.88], [4.408, 10.258, 8.722], [2.626, 5.242, 9.446], [7.876, 1.621, 6.858], [5.319, 1.114, 0.854], [7.3, 7.717, 1.583], [2.658, 0.024, 0.284], [0.879, 9.491, 4.742], [9.403, 3.913, 0.969], [7.528, 8.978, 6.012], [6.06, 8.039, 9.584], [9.875, 6.768, 10.501], [4.676, 8.935, 1.672], [8.336, 5.221, 3.272], [1.948, 7.854, 0.623], [2.04, 1.182, 3.198], [9.762, 0.19, 5.794], [6.178, 4.853, 5.318], [10.318, 3.021, 6.677], [5.045, 8.076, 4.677], [0.356, 1.52, 1.462], [3.331, 7.396, 8.556], [9.77, 7.192, 4.996]]}}, "structure_relaxed_by_dft": {"cubic_cell_side_angstrom": 10.568, "positions_angstrom": {"Al": [[2.585, 5.184, 1.639], [8.965, 10.213, 2.678], [8.088, 10.396, 8.689], [9.075, 2.238, 3.731], [7.877, 6.341, 7.594], [2.034, 3.267, 7.177], [7.112, 5.506, 0.247], [10.498, 5.445, 7.62], [0.817, 6.48, 3.25], [4.168, 2.487, 5.203], [6.108, 0.228, 3.732], [5.26, 2.302, 7.666], [1.581, 9.709, 7.852], [4.441, 3.467, 2.883], [4.518, 10.166, 6.128], [1.329, 3.471, 4.063]], "N": [[5.814, 7.981, 0.728], [6.526, 6.319, 9.256], [9.231, 1.968, 5.725], [2.029, 1.081, 1.465], [8.209, 10.43, 6.647], [5.324, 10.447, 2.069], [3.694, 2.721, 6.92], [0.78, 7.776, 4.584], [8.013, 1.686, 8.525], [6.171, 9.319, 5.035], [2.935, 2.52, 3.779], [9.597, 6.265, 3.55], [2.519, 6.831, 9.98], [3.934, 5.684, 8.359], [0.383, 2.011, 3.167], [3.061, 9.069, 1.011], [6.455, 5.268, 6.91], [4.737, 7.874, 3.025], [9.963, 0.127, 1.174], [0.882, 3.889, 5.76], [9.973, 10.229, 4.186], [5.804, 3.495, 8.981], [4.182, 0.543, 10.152], [4.585, 8.493, 8.79], [8.862, 3.742, 2.592], [0.594, 10.066, 6.362], [0.235, 8.091, 0.366], [8.013, 3.967, 10.531], [5.246, 3.763, 4.484], [6.974, 6.064, 2.261], [4.284, 5.143, 2.179], [1.453, 10.229, 9.696]], "O": [[0.704, 2.176, 7.642], [7.692, 4.856, 4.698], [5.481, 0.386, 7.671], [9.557, 9.636, 9.115], [5.541, 6.374, 4.625], [1.48, 4.777, 8.286], [6.725, 1.473, 0.117], [8.532, 8.221, 5.024], [9.574, 6.387, 8.892], [1.489, 4.834, 3.016], [6.517, 2.332, 6.362], [6.931, 9.354, 9.421], [9.383, 4.088, 7.491], [7.788, 0.949, 3.379], [2.519, 4.276, 0.141], [4.804, 0.839, 4.872], [10.196, 5.378, 0.711], [2.117, 10.311, 3.977], [4.889, 2.449, 1.599], [10.447, 2.757, 0.53], [1.929, 6.85, 1.923], [8.292, 7.067, 0.421], [7.928, 8.865, 2.398], [9.57, 6.449, 6.455], [3.232, 10.368, 7.528], [7.266, 7.945, 7.225], [2.064, 7.985, 7.716], [3.895, 8.527, 5.681]], "Si": [[10.51, 9.746, 10.391], [5.562, 5.107, 8.343], [7.194, 2.714, 9.673], [5.27, 6.239, 2.875], [4.413, 10.222, 8.706], [2.621, 5.221, 9.426], [7.851, 1.632, 6.842], [5.316, 1.111, 0.853], [7.279, 7.703, 1.588], [2.656, 0.03, 0.274], [0.881, 9.471, 4.735], [9.397, 3.909, 0.95], [7.511, 8.955, 6.014], [6.043, 8.017, 9.571], [9.839, 6.765, 10.47], [4.661, 8.919, 1.674], [8.335, 5.207, 3.268], [1.94, 7.834, 0.619], [2.045, 1.182, 3.187], [9.738, 0.193, 5.778], [6.189, 4.834, 5.324], [10.279, 3.017, 6.664], [5.042, 8.046, 4.682], [0.359, 1.517, 1.452], [3.314, 7.367, 8.523], [9.757, 7.184, 4.979]]}}, "run_times": ["melt and quench on the learned potential PET-MAD-S 1.6 (with VASP's single points, to correct its pressure), 6 runs (97 to 102 atoms): 5,010 to 7,003 s each on 4 vCPUs (AMD EPYC).", "r²SCAN+rVV10 relaxation in VASP, 6 runs (97 to 102 atoms): 246 to 461 s each on 16 vCPUs (AMD EPYC, Intel Xeon).", "r²SCAN response to a field in VASP, 4 runs (97 to 100 atoms): 373 to 1,018 s each on 16 vCPUs (AMD EPYC, Intel Xeon).", "r²SCAN+rVV10 force constants in VASP, 4 runs (97 to 100 atoms): 546 to 591 s each on 16 vCPUs (AMD EPYC).", "r²SCAN+rVV10 elastic constants in VASP, 6 runs (97 to 102 atoms): 537 to 961 s each on 16 vCPUs (AMD EPYC, Intel Xeon).", "HSE06 levels in VASP, 4 runs (97 to 100 atoms): 78 to 133 s each on 16 vCPUs (AMD EPYC, Intel Xeon).", "r²SCAN optical spectrum in VASP, 4 runs (97 to 100 atoms): 290 to 573 s each on 16 vCPUs (AMD EPYC, Intel Xeon)."]}